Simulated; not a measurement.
{"material": "amorphous Nb₀.₈Ba₀.₂O₂.₂ on monolayer WS₂", "family": "amorphous insulators on monolayer channels", "design": {"channel": "WS2", "host": "Nb", "guest": "Ba", "share": 0.2, "nitrogen": 0}, "what": "one periodic stack of amorphous Nb₀.₈Ba₀.₂O₂.₂ and monolayer WS₂, with two interfaces", "formula": "Ba7Nb28W12H8O81S24", "method": "A stack is periodic, with one perfect trigonal prismatic sheet of 12 formula units between the two faces of a film of the insulator. The film was melted and quenched alone by the learned potential PET-MAD, with every mass set to 25 u, and four hydrogens on each face, which extra anions balance (two H₂O in an oxide). Restraints kept it within 21 Å, the anions apart, and each hydrogen on an anion near its face. That potential, with D3's dispersion, laid the sheet on the film and set the stack's height. Then r²SCAN+rVV10 relaxed its atoms for up to about eight steps at Γ, and r²SCAN at one other k-point lined up the sheet and the film's middle by the potentials at their atoms. The insulator's edges are medians over 6 cells of the glass alone, which PET-MAD quenched and r²SCAN relaxed. They are from PBE0 with 1/ε∞ of exact exchange, in one snapshot of PET-MAD's zero-point and 300 K vibrations. The sheet is cut from the 2H crystal, as r²SCAN+rVV10 relaxes that. Its edges are the free sheet's in HSE06, each moved as spin–orbit coupling moves r²SCAN's. The code is our DFT code, but for the crystal, the spin–orbit shifts and the glass's ε∞, which are VASP's.", "check_against_measurements": {"summary": "This method failed its check, against 20 barriers for holes by photoemission on MoS₂ and WS₂ of one or more layers. A change of insulator was 1.31 eV off (root mean square), where 0.5 was allowed and predicting no change gives 1.28. The values were 1.0 eV off, and the worst, one each of TiO₂ and ZnO, 2.5 eV. Three changes of channel on silica were 0.95 eV off, against 0.57. Six conduction edges by internal photoemission were from 0.4 eV too low to 1.4 eV too high. These figures are from before hydrogen was tethered to the anions in the melt. The channel's gap, which the barrier for electrons subtracts, is unchecked, as are the density, the permittivity and the bonds.", "properties": {}}, "caveats": ["The barriers rest on the dipoles of the film's faces, which the potential and the assumed amount of hydrogen set, and the standard errors leave that out. The potential feels no long-range field, and nothing keeps a film unpolarised. So a stack's barriers are for the film's middle, between faces whose own can differ by 2 eV. An insulator that is grown on a sheet may meet it quite differently, and its screening of the sheet's gap isn't included.", "A stack has a gap if r²SCAN gives it over 0.3 eV at its one k-point. The others are averaged in, and the mean is unsound if they are the majority.", "By our own rule, a cell is partly crystallised if its cations' strongest Bragg peak is over half a perfect crystal's. Glassy ones have 0.15 to 0.4 of it, and some lie between.", "The hybrid's gaps of these glasses can miss those of real films by about 2 eV either way. Silica's is 9.9 eV against a measured 8.9 (Afanas'ev and Stesmans, 2000).", "The quick quench leaves defects in some films, such as molecules of water, or silicon with under four anions."], "this_stack": {"electron_barrier_ev": 0.618, "hole_barrier_ev": 2.737, "r2scan_gap_at_one_k_point_ev": 2.035}, "mean_of_all_stacks": {"electron_barrier_ev": 0.543, "hole_barrier_ev": 2.809, "percent_with_a_gap": 100.0}, "partly_crystallised": false, "strongest_bragg_peak_of_the_cations": 0.196, "closest_pair_across_without_hydrogen": {"atoms": "S–O", "angstrom": 2.87}, "hydrogens_on_no_anion": 0, "oxygens_with_two_or_more_hydrogens": 3, "quench_ps": 14.7, "structure_from_learned_potential": {"lattice_angstrom": [[10.97, 0.0, 0.0], [-5.485, 9.5, 0.0], [0.0, 0.0, 27.968]], "sites_fractional": [["W", 0.1672, 0.6883, 0.0583], ["S", 0.8344, 0.3552, 0.0017], ["S", 0.8328, 0.3548, 0.1127], ["W", 0.3346, 0.0221, 0.0593], ["S", 0.002, 0.6908, 0.0024], ["S", 0.0, 0.6872, 0.1142], ["W", 0.1681, 0.1904, 0.0598], ["S", 0.8357, 0.8556, 0.0026], ["S", 0.8334, 0.8551, 0.1144], ["W", 0.3342, 0.5222, 0.0587], ["S", 0.0022, 0.1885, 0.0026], ["S", 0.9998, 0.19, 0.1146], ["W", 0.501, 0.8553, 0.0584], ["S", 0.1682, 0.5224, 0.0023], ["S", 0.1669, 0.5219, 0.1138], ["W", 0.5001, 0.3547, 0.0581], ["S", 0.1686, 0.025, 0.0052], ["S", 0.1675, 0.0221, 0.1154], ["W", 0.6677, 0.6897, 0.058], ["S", 0.333, 0.3553, 0.0032], ["S", 0.3363, 0.3573, 0.1147], ["W", 0.8337, 0.0218, 0.0584], ["S", 0.5002, 0.6882, 0.0025], ["S", 0.5014, 0.6888, 0.1143], ["W", 0.6668, 0.1874, 0.0578], ["S", 0.3337, 0.856, 0.0029], ["S", 0.3338, 0.8543, 0.1144], ["W", 0.8351, 0.5225, 0.0575], ["S", 0.4992, 0.1874, 0.0027], ["S", 0.5019, 0.1896, 0.1142], ["W", 0.0007, 0.8554, 0.0591], ["S", 0.6669, 0.522, 0.0022], ["S", 0.668, 0.5219, 0.1127], ["W", 0.001, 0.3554, 0.0578], ["S", 0.6673, 0.0208, 0.0021], ["S", 0.6674, 0.0224, 0.1141], ["O", 0.1446, 0.5869, 0.2754], ["Ba", 0.9812, 0.1853, 0.8398], ["O", 0.5626, 0.4826, 0.5391], ["O", 0.054, 0.1543, 0.7455], ["Nb", 0.357, 0.1592, 0.3994], ["O", 0.0175, 0.4397, 0.8801], ["O", 0.0254, 0.623, 0.5517], ["O", 0.1437, 0.0716, 0.8271], ["O", 0.2402, 0.4236, 0.2126], ["Nb", 0.3222, 0.9185, 0.7642], ["O", 0.978, 0.4429, 0.2104], ["O", 0.9844, 0.8983, 0.3701], ["Ba", 0.3874, 0.3289, 0.6225], ["O", 0.8122, 0.6412, 0.6073], ["O", 0.9987, 0.4429, 0.4573], ["Nb", 0.1323, 0.6, 0.7199], ["O", 0.2515, 0.5213, 0.71], ["O", 0.4986, 0.2805, 0.456], ["Ba", 0.2782, 0.9769, 0.5274], ["O", 0.7392, 0.1709, 0.686], ["O", 0.5022, 0.3139, 0.3584], ["O", 0.3242, 0.0596, 0.6248], ["O", 0.353, 0.2088, 0.909], ["O", 0.7692, 0.171, 0.4548], ["Nb", 0.446, 0.9278, 0.3758], ["O", 0.2658, 0.535, 0.398], ["Nb", 0.4991, 0.7824, 0.574], ["O", 0.6276, 0.9181, 0.6222], ["Nb", 0.3342, 0.678, 0.4557], ["O", 0.6971, 0.3486, 0.7475], ["O", 0.2269, 0.8746, 0.8224], ["O", 0.4529, 0.2784, 0.8037], ["O", 0.3158, 0.3275, 0.7191], ["O", 0.5133, 0.0618, 0.7827], ["O", 0.9921, 0.697, 0.432], ["O", 0.0879, 0.7228, 0.3352], ["O", 0.3021, 0.7299, 0.7611], ["O", 0.6711, 0.8811, 0.7223], ["O", 0.3054, 0.9883, 0.3564], ["O", 0.0317, 0.5467, 0.7815], ["O", 0.2142, 0.0093, 0.4373], ["Nb", 0.6471, 0.4598, 0.3928], ["O", 0.5892, 0.6278, 0.8497], ["O", 0.1529, 0.6371, 0.6476], ["O", 0.78, 0.4143, 0.5042], ["O", 0.307, 0.2554, 0.5273], ["O", 0.9586, 0.6744, 0.8558], ["O", 0.6227, 0.3543, 0.6565], ["Nb", 0.9283, 0.4854, 0.8376], ["O", 0.7268, 0.2802, 0.2705], ["O", 0.6707, 0.9784, 0.2469], ["Nb", 0.104, 0.8445, 0.3873], ["O", 0.2593, 0.7599, 0.399], ["O", 0.4563, 0.7902, 0.5081], ["O", 0.1678, 0.805, 0.7122], ["O", 0.8613, 0.6961, 0.5039], ["Nb", 0.269, 0.8847, 0.6449], ["Nb", 0.0782, 0.8905, 0.8562], ["O", 0.2256, 0.1806, 0.3539], ["O", 0.8734, 0.4092, 0.6188], ["O", 0.713, 0.6234, 0.2208], ["Ba", 0.8755, 0.5646, 0.2755], ["O", 0.3805, 0.7506, 0.3224], ["O", 0.5732, 0.9965, 0.3244], ["Nb", 0.4172, 0.3999, 0.4894], ["Nb", 0.619, 0.257, 0.8029], ["O", 0.4884, 0.6635, 0.2406], ["Nb", 0.9814, 0.6048, 0.618], ["O", 0.1931, 0.6946, 0.4848], ["Nb", 0.9707, 0.5796, 0.4866], ["O", 0.9512, 0.2169, 0.2634], ["Nb", 0.7575, 0.6584, 0.8321], ["O", 0.8847, 0.8587, 0.8495], ["O", 0.5485, 0.1227, 0.5259], ["O", 0.6829, 0.7917, 0.5503], ["O", 0.7527, 0.3707, 0.41], ["O", 0.3594, 0.842, 0.5941], ["O", 0.0303, 0.2364, 0.4066], ["O", 0.136, 0.9351, 0.915], ["O", 0.1183, 0.2512, 0.6442], ["Ba", 0.9415, 0.852, 0.7079], ["O", 0.2378, 0.3463, 0.8117], ["Nb", 0.8913, 0.3027, 0.4061], ["O", 0.9939, 0.3868, 0.7083], ["Nb", 0.7319, 0.6534, 0.5508], ["Nb", 0.6212, 0.9784, 0.6835], ["O", 0.5959, 0.5523, 0.438], ["O", 0.8131, 0.1775, 0.3534], ["O", 0.4321, 0.9356, 0.6937], ["Nb", 0.6475, 0.2358, 0.4787], ["O", 0.5593, 0.1811, 0.8789], ["Nb", 0.1066, 0.4067, 0.2507], ["O", 0.1969, 0.4162, 0.3171], ["Nb", 0.5529, 0.8153, 0.2852], ["Ba", 0.4633, 0.6096, 0.7684], ["O", 0.799, 0.2769, 0.8237], ["Nb", 0.7632, 0.1476, 0.2869], ["Nb", 0.1992, 0.326, 0.376], ["O", 0.9159, 0.5735, 0.6901], ["O", 0.0801, 0.8233, 0.6255], ["O", 0.5024, 0.0861, 0.4165], ["O", 0.7277, 0.4593, 0.8393], ["Nb", 0.1818, 0.6081, 0.3438], ["Nb", 0.7755, 0.3674, 0.6815], ["O", 0.6686, 0.7961, 0.3233], ["O", 0.3423, 0.5221, 0.4862], ["O", 0.2612, 0.0461, 0.7459], ["Ba", 0.7534, 0.8236, 0.4126], ["O", 0.5032, 0.8255, 0.4171], ["O", 0.4275, 0.6123, 0.5966], ["O", 0.754, 0.5955, 0.3522], ["O", 0.3179, 0.3188, 0.4263], ["O", 0.9998, 0.4586, 0.3608], ["O", 0.7524, 0.6742, 0.768], ["Nb", 0.2695, 0.2214, 0.7777], ["Nb", 0.1199, 0.3103, 0.7029], ["H", 0.4021, 0.583, 0.2277], ["H", 0.6984, 0.5947, 0.1876], ["H", 0.9102, 0.3699, 0.1898], ["H", 0.6322, 0.6347, 0.2289], ["H", 0.4779, 0.1901, 0.892], ["H", 0.6336, 0.2245, 0.9022], ["H", 0.333, 0.2484, 0.8813], ["H", 0.2721, 0.1131, 0.9127]]}, "structure_after_r2scan": {"lattice_angstrom": [[10.97, 0.0, 0.0], [-5.485, 9.5, 0.0], [0.0, 0.0, 27.968]], "sites_fractional": [["W", 0.1706, 0.7813, 0.0512], ["S", 0.8372, 0.4482, 0.9948], ["S", 0.8373, 0.4481, 0.1073], ["W", 0.3371, 0.1146, 0.0517], ["S", 0.003, 0.7808, 0.9956], ["S", 0.004, 0.781, 0.1076], ["W", 0.1714, 0.2823, 0.0518], ["S", 0.8382, 0.9485, 0.995], ["S", 0.8368, 0.9479, 0.1075], ["W", 0.3373, 0.6148, 0.051], ["S", 0.0046, 0.2812, 0.9952], ["S", 0.0036, 0.2815, 0.1073], ["W", 0.5037, 0.948, 0.0514], ["S", 0.1705, 0.615, 0.9948], ["S", 0.1707, 0.6145, 0.1072], ["W", 0.5035, 0.4479, 0.051], ["S", 0.1702, 0.1158, 0.9963], ["S", 0.1707, 0.115, 0.108], ["W", 0.6707, 0.7822, 0.0509], ["S", 0.3369, 0.4477, 0.9949], ["S", 0.3386, 0.4494, 0.1074], ["W", 0.8375, 0.1146, 0.0512], ["S", 0.5038, 0.782, 0.9949], ["S", 0.5038, 0.7812, 0.1073], ["W", 0.6709, 0.2816, 0.0514], ["S", 0.3374, 0.9484, 0.9954], ["S", 0.3371, 0.9476, 0.1076], ["W", 0.8373, 0.6145, 0.0512], ["S", 0.5043, 0.2809, 0.9956], ["S", 0.5043, 0.282, 0.1076], ["W", 0.0039, 0.9481, 0.0516], ["S", 0.6708, 0.6149, 0.9949], ["S", 0.6701, 0.6151, 0.1067], ["W", 0.004, 0.4483, 0.051], ["S", 0.6707, 0.1149, 0.9951], ["S", 0.671, 0.1147, 0.1075], ["O", 0.1361, 0.5475, 0.278], ["Ba", 0.9834, 0.1658, 0.8416], ["O", 0.5593, 0.4499, 0.5418], ["O", 0.0591, 0.1398, 0.7457], ["Nb", 0.3535, 0.1225, 0.403], ["O", 0.031, 0.4244, 0.8808], ["O", 0.0204, 0.5989, 0.5534], ["O", 0.1365, 0.0421, 0.8209], ["O", 0.2387, 0.3836, 0.217], ["Nb", 0.3316, 0.9015, 0.7669], ["O", 0.9757, 0.4042, 0.2116], ["O", 0.979, 0.861, 0.3744], ["Ba", 0.3897, 0.302, 0.6245], ["O", 0.8149, 0.6234, 0.6095], ["O", 0.9935, 0.4023, 0.462], ["Nb", 0.1347, 0.5816, 0.7233], ["O", 0.2531, 0.5021, 0.7136], ["O", 0.4952, 0.2445, 0.4585], ["Ba", 0.264, 0.9349, 0.5314], ["O", 0.745, 0.1476, 0.6876], ["O", 0.4983, 0.273, 0.3614], ["O", 0.3301, 0.0351, 0.6273], ["O", 0.3518, 0.2401, 0.9007], ["O", 0.7638, 0.1326, 0.4584], ["Nb", 0.4408, 0.8911, 0.3776], ["O", 0.2642, 0.4993, 0.4007], ["Nb", 0.4999, 0.7573, 0.5755], ["O", 0.6335, 0.8981, 0.6213], ["Nb", 0.3282, 0.6413, 0.4577], ["O", 0.7143, 0.332, 0.7507], ["O", 0.231, 0.859, 0.8234], ["O", 0.4614, 0.2642, 0.7989], ["O", 0.3165, 0.3092, 0.7191], ["O", 0.523, 0.0451, 0.7861], ["O", 0.988, 0.6556, 0.4342], ["O", 0.0838, 0.6872, 0.3371], ["O", 0.3045, 0.7094, 0.764], ["O", 0.6833, 0.8593, 0.7206], ["O", 0.3002, 0.9501, 0.3592], ["O", 0.03, 0.5284, 0.7836], ["O", 0.2105, 0.9715, 0.4402], ["Nb", 0.6433, 0.4214, 0.3954], ["O", 0.5931, 0.6095, 0.856], ["O", 0.1548, 0.6163, 0.6504], ["O", 0.774, 0.3739, 0.5085], ["O", 0.3037, 0.2199, 0.5296], ["O", 0.9662, 0.6596, 0.861], ["O", 0.6252, 0.3294, 0.6599], ["Nb", 0.934, 0.4698, 0.8417], ["O", 0.722, 0.2399, 0.2703], ["O", 0.6675, 0.9384, 0.2494], ["Nb", 0.0987, 0.8058, 0.3898], ["O", 0.2539, 0.7234, 0.402], ["O", 0.4497, 0.7563, 0.5101], ["O", 0.171, 0.7853, 0.7151], ["O", 0.8487, 0.6562, 0.5041], ["Nb", 0.2734, 0.8611, 0.6485], ["Nb", 0.0837, 0.8771, 0.8587], ["O", 0.2219, 0.1444, 0.3566], ["O", 0.8774, 0.3882, 0.6209], ["O", 0.7051, 0.5803, 0.222], ["Ba", 0.8718, 0.5248, 0.2754], ["O", 0.3755, 0.7154, 0.3257], ["O", 0.5682, 0.961, 0.3261], ["Nb", 0.4136, 0.3651, 0.492], ["Nb", 0.6249, 0.2413, 0.8055], ["O", 0.4835, 0.6202, 0.2463], ["Nb", 0.9821, 0.5838, 0.6208], ["O", 0.1864, 0.6536, 0.4876], ["Nb", 0.9632, 0.5399, 0.4892], ["O", 0.9481, 0.18, 0.2673], ["Nb", 0.762, 0.6418, 0.8382], ["O", 0.8888, 0.8422, 0.8554], ["O", 0.5382, 0.0826, 0.5286], ["O", 0.6817, 0.7636, 0.549], ["O", 0.7512, 0.3362, 0.4147], ["O", 0.36, 0.8137, 0.5971], ["O", 0.0263, 0.1998, 0.409], ["O", 0.1565, 0.9538, 0.9137], ["O", 0.1215, 0.2364, 0.6437], ["Ba", 0.9295, 0.8178, 0.7083], ["O", 0.2498, 0.3227, 0.8152], ["Nb", 0.8853, 0.2625, 0.41], ["O", 0.9961, 0.3703, 0.7096], ["Nb", 0.727, 0.6236, 0.5528], ["Nb", 0.6279, 0.9551, 0.6834], ["O", 0.5883, 0.5135, 0.4397], ["O", 0.8066, 0.1476, 0.3557], ["O", 0.4388, 0.91, 0.696], ["Nb", 0.6407, 0.197, 0.4823], ["O", 0.5402, 0.1754, 0.8795], ["Nb", 0.1025, 0.368, 0.2532], ["O", 0.1914, 0.3814, 0.3201], ["Nb", 0.5491, 0.7776, 0.2884], ["Ba", 0.4623, 0.584, 0.7751], ["O", 0.8014, 0.2592, 0.8302], ["Nb", 0.7582, 0.1089, 0.2886], ["Nb", 0.1961, 0.2895, 0.3785], ["O", 0.9157, 0.556, 0.6912], ["O", 0.0859, 0.8026, 0.6266], ["O", 0.4991, 0.0503, 0.4187], ["O", 0.7328, 0.4435, 0.8425], ["Nb", 0.1761, 0.57, 0.3463], ["Nb", 0.7799, 0.3439, 0.6838], ["O", 0.6643, 0.7633, 0.3281], ["O", 0.3397, 0.4872, 0.489], ["O", 0.2789, 0.0312, 0.7449], ["Ba", 0.7459, 0.7854, 0.4183], ["O", 0.4981, 0.79, 0.4193], ["O", 0.4366, 0.5898, 0.5998], ["O", 0.7495, 0.5545, 0.3539], ["O", 0.3122, 0.2794, 0.4293], ["O", 0.998, 0.4261, 0.3663], ["O", 0.7532, 0.6568, 0.774], ["Nb", 0.2714, 0.198, 0.7764], ["Nb", 0.1224, 0.2936, 0.7026], ["H", 0.3983, 0.5389, 0.2332], ["H", 0.7017, 0.5857, 0.1875], ["H", 0.9195, 0.3357, 0.1877], ["H", 0.6239, 0.5878, 0.2327], ["H", 0.4715, 0.2085, 0.8887], ["H", 0.6065, 0.1984, 0.9053], ["H", 0.3321, 0.2847, 0.874], ["H", 0.2721, 0.1441, 0.9037]]}, "definitions": "The barrier for holes is the channel's valence edge less the insulator's, and that for electrons is the insulator's conduction edge less the channel's. By our own rule, the glass's valence edge passes over one filled level for every 20 anions, which in oxides usually puts it 0.2 to 0.7 eV under the highest, and with nitrogen can put it further. Its conduction edge passes over up to as many empty levels that are spread over fewer than ten atoms.", "run_times": ["r²SCAN and HSE06 on the channel in our DFT code, 2 runs (3 to 12 atoms): 22 to 28 s each on 16 vCPUs (AMD EPYC, Intel Xeon).", "melt, quench and vibrations of the glass with PET-MAD, 6 runs (96 atoms): 2,030 to 2,293 s each on 4 vCPUs (AMD EPYC).", "r²SCAN relaxation of the glass in our DFT code, 6 runs (96 atoms): 212 to 888 s each on 16 vCPUs (AMD EPYC, Intel Xeon).", "levels of the glass in our DFT code, once with HSE06 and twice with dielectric-dependent PBE0, 6 runs (96 atoms): 299 to 425 s each on 16 vCPUs (AMD EPYC).", "melt and quench of the film with PET-MAD, 16 runs (124 atoms): 1,020 to 2,087 s each on 4 vCPUs (AMD EPYC, Intel Xeon).", "relaxation of the sheet on the film with PET-MAD and D3, 16 runs (160 atoms): 394 to 878 s each on 4 vCPUs (AMD EPYC).", "r²SCAN+rVV10 relaxation of the stack in our DFT code, 16 runs (160 atoms): 66 to 257 s each on 16 vCPUs (AMD EPYC, Intel Xeon)."]}